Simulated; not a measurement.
{"formula": "La2Pd6As3", "space_group": "P-62m", "property": "electric field gradients and quadrupole couplings", "method": {"name": "r²SCAN", "program": "dft", "known_error": "In our tests on 74 crystals, 83 quadrupole couplings of various elements lay typically 10% from the measured ones, and within 25% four times in five, though small ones can be far off."}, "notes": ["The gradients are for atoms at rest. Vzz is the tensor's principal value of largest size. A coupling is the size of eQVzz/h, for the isotope's tabulated quadrupole moment Q (Stone, IAEA, INDC(NDS)-0833, 2021). A site's number counts its element's sites in the structure's order."], "caution": "Some of these results are doubtful; see the notes after them.", "structure": {"cell": {"a": 7.497, "c": 4.369}, "sites": [["La", "2c", "1/3", "2/3", 0], ["Pd", "3f", 0.2083, 0, 0], ["Pd", "3g", 0.699, 0, 0.5], ["As", "3g", 0.3656, 0, 0.5]], "relaxed_in": "r²SCAN", "starting_structure": "a calculated one from the Open Quantum Materials Database"}, "values": {"sites": {"La": {"Vzz_1e21_V_per_m2": 3.57, "asymmetry": 0.0, "isotope": "139La", "quadrupole_coupling_size_MHz": 17.8, "highest_NQR_line_MHz": 3.81}, "Pd1": {"Vzz_1e21_V_per_m2": null}, "Pd2": {"Vzz_1e21_V_per_m2": null}, "As": {"Vzz_1e21_V_per_m2": 2.44, "asymmetry": 0.71, "Vzz_axis": "at right angles to c (towards a neighbouring Pd)", "isotope": "75As", "quadrupole_coupling_size_MHz": 18.3, "highest_NQR_line_MHz": 9.89}}}, "ground_state": {"method": "r²SCAN", "program": "dft", "energy_above_hull_meV_per_atom": 10, "magnetic_order": "none"}, "notes_on_the_results": {"notes": ["In 10²¹ V/m², Vzz comes out as −3.67 (asymmetry 0.15) at Pd1 and −1.82 (asymmetry 0.06) at Pd2. That isn't given as a value, since it's what is left of large parts that cancel, on which our codes have disagreed.", "By Löwdin's projections, As's p orbital along the axis of Vzz holds 1.23 electrons, and the two across it 1.23 each on average. These counts move charge from anions to cations, so they compare only between sites with like neighbours, and to about 0.03 electron. In our tests an imbalance of under 0.2 electron followed the gradient poorly.", "At La, a coarser mesh of k-points may change the gradient by up to a quarter, or by 0.04 × 10²¹ V/m² where it is small."]}, "run_times": {"this_property": ["r²SCAN single point with electric field gradients (11 atoms, 1,215 k-points): 23 s on 16 vCPUs (Intel Xeon).", "r²SCAN single point with electric field gradients (11 atoms, 539 k-points): 37 s on 4 vCPUs (AMD EPYC).", "r²SCAN single point (11 atoms, 539 k-points): 40 s on 4 vCPUs (AMD EPYC).", "Together these used 11 vCPU-minutes."]}}